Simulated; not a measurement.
{"formula": "SmBiNi2O6", "space_group": "R3", "property": "orbital make-up of the electronic states", "method": {"name": "r²SCAN+U (U = 2.4 eV on Ni), with Löwdin's projections of the states", "program": "our DFT code", "known_error": "In our tests on eleven compounds of Cr to Ni, VASP's U, which acts on other orbitals than our DFT code's, gave the d states 1 to 9 points more of the valence edge, in one made the lowest empty state another band's, and moved the d states' centre up by up to 0.4 eV and the anion's p down by up to 0.6 in the five where those were compared, while another choice of orbitals often changes a share by 10 to 60% of itself."}, "notes": ["Our DFT code projects the states on free atoms' orbitals, made orthogonal by Löwdin's method, and our own script averages over energy, so counts and shares are approximate.", "A shell's centre is the mean energy of the middle 80% of its filled states, over all its element's atoms, and its marks are the means around their 10% and 90% points. Its count includes its share of the bonds, so a formally empty shell has one too.", "What a shell has below the lowest energy that is counted, as in the 2s bands of N, O and F, is left out, so its count can be short.", "Energies are from the valence-band top, and states are counted down to −12 eV, or −17 for Bi 6s. A shell may have gaps between its marks, so its centre is a mean and needn't be a level. Weight in a distant band can pull a mark far out, and the centre too.", "The U lowers the filled states of the shell that it acts on and raises the empty ones, so these figures depend on its size.", "The shares of the highest filled and the lowest empty state are means over any states that are degenerate with them. Those within 0.3 eV can differ, since a flatter band nearby can outweigh that state.", "The rest of the states lies in shells that aren't named, such as most elements' outer s, or in no orbital, as between the atoms. Most metals' empty p shells aren't projected on, so their neighbours' counts and shares take in part of that weight.", "The d shell of Sm is wide enough to take in part of the neighbours' states, so its weight in the filled states can be too high.", "These states are calculated without spin–orbit coupling, which would split Bi 6p.", "The remaining notes are on the crystal's structure and ground state.", "Sm is calculated as trivalent, with its 4f electrons held in the core, so their moment and levels are left out. Its PAW file is pslibrary's, regenerated with an added f projector that was set by agreement with VASP.", "Sm's empty 4f level may really lie below the conduction band, and narrow the gap.", "In our tests on oxides of divalent Mn or Ni, the gap in r²SCAN with a U was mostly too narrow, by up to 1.8 eV.", "The ground state's values with spin–orbit coupling are our DFT code's without it, plus the changes that VASP finds in r²SCAN+U, since our DFT code can't add it with our PAW files that hold 4f electrons in the core.", "r²SCAN+U can choose the wrong magnetic order, or give one to a crystal that really has none."], "structure": {"cell": {"a": 5.418, "c": 14.286}, "sites": [["Sm", "3a", 0, 0, 0], ["Bi", "3a", 0, 0, 0.4833], ["Ni", "3a", 0, 0, 0.2778], ["Ni", "3a", 0, 0, 0.7819], ["O", "9b", 0.0145, 0.3678, 0.5401], ["O", "9b", 0.0231, 0.6123, 0.0452]], "relaxed_in": "r²SCAN+U (U = 2.4 eV on Ni)", "starting_structure": "a calculated one from the Alexandria database"}, "values": {"filled_shells": {"Sm 5d": {"electrons_per_atom": 1.2, "centre_eV": -3.22, "lower_mark_eV": -5.3, "upper_mark_eV": -1.2}, "Bi 6s": {"electrons_per_atom": 1.1, "centre_eV": -9.21, "lower_mark_eV": -9.3, "upper_mark_eV": -6.6}, "Bi 6p": {"electrons_per_atom": 1.1, "centre_eV": -4.44, "lower_mark_eV": -5.5, "upper_mark_eV": -2.1}, "Ni 3d": {"electrons_per_atom": 8.2, "centre_eV": -2.53, "lower_mark_eV": -5.0, "upper_mark_eV": -0.6}, "O 2p": {"electrons_per_atom": 5.0, "centre_eV": -2.63, "lower_mark_eV": -5.1, "upper_mark_eV": -0.6}}, "shares_within_0.3_eV_of_the_valence_band_top_percent": {"O 2p": 65, "Ni 3d": 31, "Sm 5d": 1, "the rest": 3}, "shares_within_0.3_eV_of_the_conduction_band_bottom_percent": {"O 2p": 51, "Bi 6s": 19, "Ni 3d": 3, "Bi 6p": 3, "Sm 5d": 1, "the rest": 23}, "shares_of_the_highest_filled_state_percent": {"O 2p": 69, "Ni 3d": 28, "Sm 5d": 1, "the rest": 2}, "shares_of_the_lowest_empty_state_percent": {"O 2p": 47, "Bi 6s": 18, "Bi 6p": 4, "Ni 3d": 3, "the rest": 29}}, "ground_state": {"method": "r²SCAN+U", "program": "our DFT code", "energy_above_hull_meV_per_atom": 41, "magnetic_order_without_4f_moments": "ferrimagnetic"}, "notes_on_the_results": {"notes": ["The remaining notes are on the crystal's structure and ground state.", "Its opposed Ni moments are equal, as in an antiferromagnet, and it counts as ferrimagnetic only because no symmetry relates their sites."]}, "run_times": {"this_property": ["Our DFT code, r²SCAN+U single point with density of states (10 atoms, 6×6×6 k-mesh, 13×13×13 k-mesh for the density of states, spin-polarised): 55 s on 16 vCPUs (Intel Xeon)."]}}